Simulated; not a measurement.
{"material": "Ca(111) on YF₃(010) (β-YF₃ structure)", "family": "metal films on ceramics with which they would react", "design": {"metal": "Ca(111)", "substrate": "YF3(010)"}, "interface": "Ca(111) on YF₃(010) (β-YF₃ structure)", "metal_structure": "fcc", "model": "A clean film on a clean face, at 0 K. It is strained to a common cell with at least six of its atoms to a layer, and never to a smaller one or a multiple of that, even where the two lattices match, so it usually meets the face at many different sites. The work of adhesion is the work to part them, or twice the metal's surface energy if that is less. The contact angle follows from it by the Young–Dupré equation.", "method": "r²SCAN+rVV10 with PAW at 450 eV, in the DFT code. The learned potential PET-MAD searched for the face's reconstruction and the film's placing, and DFT relaxed the lowest that it found, with the ceramic's lower half held and the film's outer layers rigid. There is no dipole correction. Each material's crystal and surface energy, and an insulator's band edges, were calculated once beforehand, and aren't among this design's timed runs.", "check_against_measurements": {"summary": "This method failed its check. On 45 pairs that would react, changes in the work of adhesion were 1.3 J/m² from those of liquid drops, mostly read at second hand, where 0.45 was allowed and predicting none gives 0.94. Under half of the large changes had the right sign. The drops' works were divided by 0.78, for temperature. A real drop lies on the products of its reaction, while this film lies on the unreacted crystal. The angle was not scored, and the height and any barrier are unchecked.", "properties": {}}, "caution": "Some of these results are doubtful; see the notes after them.", "work_of_adhesion_J_per_m2": 0.61, "work_to_part_J_per_m2": 0.61, "work_to_part_before_sides_relax_J_per_m2": 0.84, "work_to_part_by_PET_MAD_J_per_m2": 0.62, "given_back_as_sides_relax_J_per_m2": {"film": 0.16, "ceramic": 0.06}, "contact_angle_degrees": 85, "metal_surface_energy_J_per_m2": 0.56, "ceramic_surface_energy_mean_of_both_faces_J_per_m2": 0.81, "first_layer_above_highest_ceramic_atom_angstrom": 2.19, "first_layer_to_nearest_ceramic_atom": {"Ca–F": {"least_angstrom": 2.22, "mean_angstrom": 2.25, "film_atoms": 10, "film_atoms_near_the_least": 10, "near_means_within_angstrom": 0.35}, "Ca–Y": {"least_angstrom": 3.96, "mean_angstrom": 4.01, "film_atoms": 10, "film_atoms_near_the_least": 10, "near_means_within_angstrom": 0.35}}, "in_the_top_angstrom_of_a_cell_of_the_bare_face": "2 F", "area_angstrom2": 138.3, "film_principal_strains": [0.0495, -0.0112], "angle_as_laid_between_film_shortest_in_plane_bond_and_face_shortest_repeat_degrees": 18.0, "k_mesh": [3, 2, 1], "electron_barrier_with_HSE06_edges_eV": 2.29, "ceramic_HSE06_gap_on_its_mesh_eV": 10.32, "barrier_range_over_the_middle_atoms_eV": 0.06, "barrier_definition": "The bulk's HSE06 conduction edge, lined up on the electrostatic potential at the slab's middle atoms, less the slab's r²SCAN+rVV10 Fermi level. The range is the span of those atoms' line-ups. That span is between single sites of a thin, relaxed slab, and isn't the mean's error. In 173 test designs the innermost atoms alone moved the mean by at most about 0.25 eV.", "bulk_HSE06_and_r2SCAN_edges_seconds_on_16_CPUs": 31, "crystals": ["YF₃ is indexed in Pnma, with a = 6.364 Å, b = 6.838 Å, c = 4.347 Å, as DFT relaxed it. It started from the Crystallography Open Database's entry 4124705, which PET-MAD relaxed first."], "structure_relaxed_by_PET_MAD": {"cell_angstrom": [[-8.694, 6.364, 0.0], [-4.347, -12.729, 0.0], [0.0, 0.0, 35.636]], "elements": ["F", "F", "F", "F", "F", "F", "F", "F", "F", "F", "Y", "Y", "Y", "Y", "Y", "Y", "Y", "Y", "Y", "Y", "F", "F", "F", "F", "F", "F", "F", "F", "F", "F", "F", "F", "F", "F", "F", "F", "F", "F", "F", "F", "F", "F", "F", "F", "F", "F", "F", "F", "F", "F", "Y", "Y", "Y", "Y", "Y", "Y", "Y", "Y", "Y", "Y", "F", "F", "F", "F", "F", "F", "F", "F", "F", "F", "F", "F", "F", "F", "F", "F", "F", "F", "F", "F", "F", "F", "F", "F", "F", "F", "F", "F", "F", "F", "Y", "Y", "Y", "Y", "Y", "Y", "Y", "Y", "Y", "Y", "F", "F", "F", "F", "F", "F", "F", "F", "F", "F", "F", "F", "F", "F", "F", "F", "F", "F", "F", "F", "F", "F", "F", "F", "F", "F", "F", "F", "F", "F", "Y", "Y", "Y", "Y", "Y", "Y", "Y", "Y", "Y", "Y", "F", "F", "F", "F", "F", "F", "F", "F", "F", "F", "F", "F", "F", "F", "F", "F", "F", "F", "F", "F", "Ca", "Ca", "Ca", "Ca", "Ca", "Ca", "Ca", "Ca", "Ca", "Ca", "Ca", "Ca", "Ca", "Ca", "Ca", "Ca", "Ca", "Ca", "Ca", "Ca", "Ca", "Ca", "Ca", "Ca", "Ca", "Ca", "Ca", "Ca", "Ca", "Ca", "Ca", "Ca", "Ca", "Ca", "Ca", "Ca", "Ca", "Ca", "Ca", "Ca"], "positions_angstrom": [[-4.954, -5.353, 5.5], [-4.954, 1.011, 5.5], [-9.301, 1.011, 5.5], [-4.954, -11.718, 5.5], [-9.301, -5.353, 5.5], [-5.917, -2.171, 5.5], [-5.917, 4.194, 5.5], [-1.57, -2.171, 5.5], [-5.917, -8.535, 5.5], [-10.264, -2.171, 5.5], [-4.697, -0.802, 6.757], [-9.044, -7.166, 6.757], [-0.35, -0.802, 6.757], [-4.697, -7.166, 6.757], [-9.043, -0.802, 6.757], [-6.174, -3.984, 6.757], [-6.174, 2.38, 6.757], [-1.827, -3.984, 6.757], [-6.174, -10.348, 6.757], [-10.521, -3.984, 6.757], [-8.242, -3.046, 6.714], [-8.242, 3.318, 6.714], [-3.895, -3.046, 6.714], [-8.242, -9.41, 6.714], [-3.895, -9.41, 6.714], [-6.976, -6.228, 6.714], [-6.976, 0.136, 6.714], [-2.629, -6.228, 6.714], [-2.629, 0.136, 6.714], [-11.323, -6.228, 6.714], [-5.964, -2.129, 8.074], [-5.964, 4.236, 8.074], [-1.617, -2.129, 8.074], [-5.964, -8.493, 8.074], [-10.311, -2.129, 8.074], [-4.906, -5.311, 8.074], [-4.906, 1.054, 8.074], [-9.253, 1.054, 8.074], [-4.906, -11.675, 8.074], [-9.253, -5.311, 8.074], [-7.05, -4.226, 8.891], [-7.05, 2.139, 8.891], [-2.703, -4.226, 8.891], [-7.05, -10.59, 8.891], [-11.397, -4.226, 8.891], [-8.167, -1.043, 8.892], [-8.167, 5.321, 8.892], [-3.82, -1.043, 8.892], [-8.167, -7.408, 8.892], [-3.82, -7.408, 8.892], [-8.412, -5.533, 10.19], [-8.412, 0.831, 10.19], [-4.065, -5.533, 10.19], [-4.066, 0.831, 10.19], [-4.065, -11.898, 10.19], [-6.803, -2.351, 10.19], [-6.803, 4.013, 10.19], [-2.457, -2.351, 10.19], [-6.803, -8.716, 10.19], [-11.15, -2.351, 10.19], [-4.725, -3.322, 10.198], [-4.725, 3.042, 10.198], [-9.072, 3.042, 10.198], [-4.725, -9.686, 10.198], [-9.072, -3.322, 10.198], [-6.144, -0.14, 10.198], [-10.491, -6.504, 10.198], [-1.797, -0.14, 10.198], [-6.144, -6.504, 10.198], [-10.491, -0.14, 10.198], [-8.18, -1.056, 11.468], [-8.18, 5.308, 11.468], [-3.833, -1.056, 11.468], [-8.18, -7.421, 11.468], [-3.833, -7.421, 11.468], [-7.034, -4.238, 11.468], [-7.034, 2.126, 11.468], [-2.687, -4.238, 11.468], [-7.034, -10.603, 11.468], [-11.381, -4.238, 11.468], [-4.841, -5.319, 12.401], [-4.839, 1.058, 12.422], [-9.196, 1.041, 12.403], [-4.844, -11.697, 12.41], [-9.187, -5.33, 12.422], [-6.016, -2.14, 12.41], [-6.02, 4.231, 12.43], [-1.678, -2.142, 12.424], [-6.02, -8.516, 12.392], [-10.374, -2.151, 12.409], [-4.609, -0.853, 13.614], [-8.938, -7.222, 13.633], [-8.951, 5.486, 13.618], [-4.6, -7.248, 13.572], [-8.941, -0.881, 13.591], [-6.263, -4.048, 13.608], [-6.262, 2.333, 13.625], [-1.918, -4.047, 13.607], [-6.286, -10.429, 13.584], [-10.616, -4.083, 13.604], [-8.315, -3.085, 13.67], [-8.322, 3.3, 13.7], [-3.98, -3.075, 13.72], [-8.332, -9.432, 13.71], [-3.981, -9.464, 13.701], [-6.882, -6.259, 13.691], [-6.89, 0.12, 13.699], [-2.526, -6.271, 13.704], [-2.549, 0.091, 13.677], [-11.239, -6.271, 13.699], [-6.028, -2.131, 14.962], [-5.976, 4.252, 15.027], [-1.643, -2.173, 15.033], [-6.031, -8.527, 14.932], [-10.329, -2.23, 14.95], [-4.847, -5.367, 14.944], [-4.887, 1.05, 15.005], [-9.174, 1.034, 14.943], [-4.913, -11.72, 14.956], [-9.208, -5.35, 15.03], [-7.036, -4.212, 15.872], [-7.055, 2.217, 15.877], [-2.632, -4.31, 15.866], [-7.033, -10.668, 15.846], [-11.398, -4.367, 15.896], [-8.22, -1.09, 15.872], [-8.149, 5.37, 15.937], [-3.868, -1.069, 15.844], [-8.162, -7.419, 15.904], [-3.806, -7.508, 15.785], [-8.3, -5.536, 17.155], [-8.394, 0.873, 17.011], [-3.996, -5.656, 16.979], [-4.083, 0.807, 17.131], [-12.979, -5.475, 17.067], [-6.766, -2.298, 17.057], [-6.779, 4.085, 17.133], [-2.601, -2.438, 17.108], [-6.792, -8.758, 17.01], [-11.125, -2.438, 16.992], [-4.757, -3.413, 17.078], [-4.674, 3.056, 17.298], [-9.176, 3.052, 17.351], [-4.708, -9.602, 17.078], [-9.101, -3.319, 17.284], [-6.196, -0.056, 17.126], [-10.294, -6.514, 17.482], [-1.893, -0.251, 17.274], [-6.04, -6.499, 17.179], [-10.455, -0.165, 17.142], [-8.161, -0.818, 18.525], [-8.118, 5.587, 18.536], [-4.142, -1.183, 18.351], [-7.827, -7.456, 18.532], [-3.62, -7.573, 18.495], [-7.047, -4.046, 18.499], [-7.028, 2.234, 18.479], [-3.009, -4.42, 18.553], [-6.744, -10.655, 18.361], [-11.618, -4.217, 18.563], [-13.744, -8.608, 20.715], [-10.216, -10.187, 20.528], [-15.072, -4.763, 20.598], [-12.963, -12.852, 20.693], [-17.644, -7.477, 20.591], [-16.325, -15.038, 20.579], [-12.069, -16.452, 20.679], [-16.696, -11.19, 20.741], [-15.308, -18.817, 20.152], [-20.275, -13.746, 20.726], [-15.586, -7.203, 23.751], [-11.614, -8.44, 23.737], [-16.519, -3.366, 23.759], [-14.644, -11.0, 23.784], [-10.795, -12.309, 23.746], [-17.833, -13.522, 23.728], [-13.935, -14.821, 23.735], [-18.637, -9.722, 23.749], [-16.951, -17.4, 23.603], [-13.062, -18.587, 23.762], [-17.279, -5.634, 26.932], [-13.367, -6.907, 26.932], [-9.455, -8.18, 26.932], [-16.41, -9.453, 26.932], [-12.498, -10.726, 26.932], [-19.452, -11.999, 26.932], [-15.54, -13.271, 26.932], [-11.628, -14.544, 26.932], [-18.583, -15.817, 26.932], [-14.671, -17.09, 26.932], [-14.091, -9.028, 30.136], [-10.179, -10.301, 30.136], [-14.961, -5.21, 30.136], [-13.222, -12.847, 30.136], [-18.003, -7.756, 30.136], [-16.265, -15.393, 30.136], [-12.352, -16.666, 30.136], [-17.134, -11.574, 30.136], [-15.395, -19.212, 30.136], [-20.177, -14.12, 30.136]]}, "structure_relaxed_by_DFT": {"cell_angstrom": [[-8.694, 6.364, 0.0], [-4.347, -12.729, 0.0], [0.0, 0.0, 35.636]], "elements": ["F", "F", "F", "F", "F", "F", "F", "F", "F", "F", "Y", "Y", "Y", "Y", "Y", "Y", "Y", "Y", "Y", "Y", "F", "F", "F", "F", "F", "F", "F", "F", "F", "F", "F", "F", "F", "F", "F", "F", "F", "F", "F", "F", "F", "F", "F", "F", "F", "F", "F", "F", "F", "F", "Y", "Y", "Y", "Y", "Y", "Y", "Y", "Y", "Y", "Y", "F", "F", "F", "F", "F", "F", "F", "F", "F", "F", "F", "F", "F", "F", "F", "F", "F", "F", "F", "F", "F", "F", "F", "F", "F", "F", "F", "F", "F", "F", "Y", "Y", "Y", "Y", "Y", "Y", "Y", "Y", "Y", "Y", "F", "F", "F", "F", "F", "F", "F", "F", "F", "F", "F", "F", "F", "F", "F", "F", "F", "F", "F", "F", "F", "F", "F", "F", "F", "F", "F", "F", "F", "F", "Y", "Y", "Y", "Y", "Y", "Y", "Y", "Y", "Y", "Y", "F", "F", "F", "F", "F", "F", "F", "F", "F", "F", "F", "F", "F", "F", "F", "F", "F", "F", "F", "F", "Ca", "Ca", "Ca", "Ca", "Ca", "Ca", "Ca", "Ca", "Ca", "Ca", "Ca", "Ca", "Ca", "Ca", "Ca", "Ca", "Ca", "Ca", "Ca", "Ca", "Ca", "Ca", "Ca", "Ca", "Ca", "Ca", "Ca", "Ca", "Ca", "Ca", "Ca", "Ca", "Ca", "Ca", "Ca", "Ca", "Ca", "Ca", "Ca", "Ca"], "positions_angstrom": [[-4.954, -5.353, 5.5], [-4.954, 1.011, 5.5], [-9.301, 1.011, 5.5], [-4.954, -11.718, 5.5], [-9.301, -5.353, 5.5], [-5.917, -2.171, 5.5], [-5.917, 4.194, 5.5], [-1.57, -2.171, 5.5], [-5.917, -8.535, 5.5], [-10.264, -2.171, 5.5], [-4.697, -0.802, 6.757], [-9.044, -7.166, 6.757], [-0.35, -0.802, 6.757], [-4.697, -7.166, 6.757], [-9.043, -0.802, 6.757], [-6.174, -3.984, 6.757], [-6.174, 2.38, 6.757], [-1.827, -3.984, 6.757], [-6.174, -10.348, 6.757], [-10.521, -3.984, 6.757], [-8.242, -3.046, 6.714], [-8.242, 3.318, 6.714], [-3.895, -3.046, 6.714], [-8.242, -9.41, 6.714], [-3.895, -9.41, 6.714], [-6.976, -6.228, 6.714], [-6.976, 0.136, 6.714], [-2.629, -6.228, 6.714], [-2.629, 0.136, 6.714], [-11.323, -6.228, 6.714], [-5.964, -2.129, 8.074], [-5.964, 4.236, 8.074], [-1.617, -2.129, 8.074], [-5.964, -8.493, 8.074], [-10.311, -2.129, 8.074], [-4.906, -5.311, 8.074], [-4.906, 1.054, 8.074], [-9.253, 1.054, 8.074], [-4.906, -11.675, 8.074], [-9.253, -5.311, 8.074], [-7.05, -4.226, 8.891], [-7.05, 2.139, 8.891], [-2.703, -4.226, 8.891], [-7.05, -10.59, 8.891], [-11.397, -4.226, 8.891], [-8.167, -1.043, 8.892], [-8.167, 5.321, 8.892], [-3.82, -1.043, 8.892], [-8.167, -7.408, 8.892], [-3.82, -7.408, 8.892], [-8.412, -5.533, 10.19], [-8.412, 0.831, 10.19], [-4.065, -5.533, 10.19], [-4.066, 0.831, 10.19], [-4.065, -11.898, 10.19], [-6.803, -2.351, 10.19], [-6.803, 4.013, 10.19], [-2.457, -2.351, 10.19], [-6.803, -8.716, 10.19], [-11.15, -2.351, 10.19], [-4.725, -3.322, 10.198], [-4.725, 3.042, 10.198], [-9.072, 3.042, 10.198], [-4.725, -9.686, 10.198], [-9.072, -3.322, 10.198], [-6.144, -0.14, 10.198], [-10.491, -6.504, 10.198], [-1.797, -0.14, 10.198], [-6.144, -6.504, 10.198], [-10.491, -0.14, 10.198], [-8.18, -1.056, 11.468], [-8.18, 5.308, 11.468], [-3.833, -1.056, 11.468], [-8.18, -7.421, 11.468], [-3.833, -7.421, 11.468], [-7.034, -4.238, 11.468], [-7.034, 2.126, 11.468], [-2.687, -4.238, 11.468], [-7.034, -10.603, 11.468], [-11.381, -4.238, 11.468], [-4.857, -5.31, 12.336], [-4.859, 1.058, 12.334], [-9.205, 1.057, 12.336], [-4.858, -11.675, 12.336], [-9.204, -5.311, 12.337], [-6.011, -2.127, 12.335], [-6.01, 4.239, 12.336], [-1.665, -2.126, 12.337], [-6.008, -8.493, 12.334], [-10.357, -2.126, 12.336], [-4.628, -0.832, 13.607], [-8.969, -7.199, 13.614], [-8.972, 5.53, 13.612], [-4.618, -7.202, 13.607], [-8.968, -0.833, 13.608], [-6.246, -4.019, 13.612], [-6.25, 2.353, 13.61], [-1.902, -4.014, 13.613], [-6.246, -10.383, 13.605], [-10.589, -4.019, 13.608], [-8.319, -3.047, 13.608], [-8.323, 3.321, 13.611], [-3.976, -3.045, 13.613], [-8.319, -9.409, 13.611], [-3.97, -9.414, 13.608], [-6.894, -6.232, 13.61], [-6.898, 0.139, 13.608], [-2.546, -6.229, 13.611], [-2.552, 0.138, 13.608], [-11.245, -6.228, 13.611], [-6.011, -2.127, 14.894], [-6.006, 4.236, 14.896], [-1.66, -2.128, 14.902], [-5.997, -8.501, 14.893], [-10.341, -2.135, 14.894], [-4.863, -5.32, 14.894], [-4.873, 1.058, 14.892], [-9.214, 1.055, 14.896], [-4.87, -11.678, 14.899], [-9.214, -5.318, 14.903], [-7.038, -4.249, 15.745], [-7.053, 2.131, 15.754], [-2.693, -4.242, 15.753], [-7.045, -10.609, 15.747], [-11.385, -4.244, 15.746], [-8.183, -1.051, 15.753], [-8.18, 5.307, 15.755], [-3.834, -1.049, 15.744], [-8.17, -7.434, 15.752], [-3.818, -7.435, 15.745], [-8.399, -5.559, 17.048], [-8.42, 0.833, 17.031], [-4.065, -5.556, 17.027], [-4.08, 0.831, 17.026], [-12.755, -5.542, 17.034], [-6.81, -2.363, 17.029], [-6.816, 4.01, 17.039], [-2.483, -2.352, 17.038], [-6.796, -8.736, 17.019], [-11.128, -2.371, 17.027], [-4.729, -3.322, 17.019], [-4.741, 3.04, 17.036], [-9.095, 3.046, 17.059], [-4.724, -9.701, 17.047], [-9.046, -3.318, 17.045], [-6.157, -0.128, 17.03], [-10.481, -6.52, 17.045], [-1.807, -0.137, 17.056], [-6.131, -6.523, 17.036], [-10.493, -0.135, 17.047], [-8.208, -1.036, 18.308], [-8.218, 5.317, 18.311], [-3.915, -1.045, 18.292], [-8.161, -7.465, 18.31], [-3.85, -7.471, 18.284], [-6.978, -4.261, 18.282], [-7.03, 2.125, 18.313], [-2.701, -4.242, 18.298], [-7.032, -10.599, 18.312], [-11.318, -4.264, 18.29], [-13.114, -7.534, 20.494], [-10.945, -10.608, 20.523], [-15.198, -4.43, 20.501], [-12.891, -13.84, 20.523], [-17.495, -7.495, 20.491], [-17.145, -14.123, 20.478], [-10.95, -17.221, 20.482], [-15.509, -10.692, 20.509], [-15.038, -17.191, 20.47], [-21.683, -13.997, 20.508], [-15.483, -7.17, 23.673], [-11.505, -8.32, 23.744], [-16.524, -3.264, 23.776], [-14.477, -10.963, 23.848], [-10.773, -12.312, 23.788], [-17.902, -13.306, 23.824], [-14.086, -14.783, 23.771], [-18.529, -9.581, 23.751], [-17.048, -17.241, 23.646], [-12.985, -18.409, 23.757], [-17.254, -5.538, 26.941], [-13.342, -6.811, 26.941], [-9.43, -8.084, 26.941], [-16.385, -9.356, 26.941], [-12.473, -10.629, 26.941], [-19.428, -11.902, 26.941], [-15.516, -13.175, 26.941], [-11.604, -14.448, 26.941], [-18.558, -15.721, 26.941], [-14.646, -16.994, 26.941], [-14.067, -8.932, 30.144], [-10.155, -10.205, 30.144], [-14.936, -5.114, 30.144], [-13.197, -12.751, 30.144], [-17.979, -7.659, 30.144], [-16.24, -15.297, 30.144], [-12.328, -16.57, 30.144], [-17.11, -11.478, 30.144], [-15.371, -19.115, 30.144], [-20.152, -14.024, 30.144]]}, "notes_on_the_results": {"warnings": ["The first layer's atoms have moved sideways against one another by 1.3 Å in rms, so that layer has turned or rearranged under the rest of the film, and the results are for that structure. In PET-MAD this placing takes 0.62 J/m² to part, against a median of 0.62 for all 16.", "Relaxed from where they part, the two sides would give 0.77 J/m². The work to part is less, since a side lies lower when it's relaxed as it was first made.", "By PET-MAD's energies of known phases, these two would react, by 0.21 eV an atom. This is their contact before any new phase has grown."]}, "run_times": ["search of a film's placings with PET-MAD (200 atoms): 157 s on 16 vCPUs (AMD EPYC).", "r²SCAN+rVV10 relaxation of a slab, 6 runs (40 to 200 atoms): 52 to 5,074 s each on 16 vCPUs (AMD EPYC, Intel Xeon).", "r²SCAN+rVV10 levels of a slab (200 atoms): 276 s on 16 vCPUs (Intel Xeon)."]}